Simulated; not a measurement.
{"formula": "Bi2O2(SO4)", "space_group": "C2/c", "property": "doping limits", "method": {"name": "r²SCAN supercells of the charged native defects, at one k-point, corrected for their size, and set against HSE06's band edges", "program": "VASP 6.6.1, with our DFT code for the band edges and the permittivity, and pydefect 0.10.1 for the correction", "known_error": "Where two crystals' limits differed by 0.75 eV or more, the one with the lower value had reached the higher measured carrier density in 26 of 26 p-type pairs, mostly against three oxides, and 36 of 47 n-type ones, and in wide gaps the limits can be too hopeful by 0.7 eV or more."}, "notes": ["The limits are from vacancies of Bi, S and O; the vacancy of a whole SO₄ ion; interstitial Bi, S and O; the antisites O on Bi, O on S, Bi on O and S on O. Net charges are in brackets, with any spin. With its electrons paired, each is taken at its usual charges, or, if it has none, at growing charges of both signs, up to one that is too great for it, and beyond 4 only as far as its ions' full charges lead. Unpaired electrons are tried where one of those states has a level for them. A listed state needn't be the defect's stable one anywhere in the gap, and at a high charge may include carriers that the host traps beside it. No molecular ion was calculated as an interstitial. The supercell has 90 atoms, and its images lie 9.5 Å apart. There, at one mean-value k-point, away from Γ, VASP relaxed 128 defect structures with PBEsol, and then, with r²SCAN, each defect's best at each charge that it held. A relaxation stops, often at its first step in the second functional, once it is predicted to gain under 4 meV more in the first or 8 meV in the second, and that gain is counted. One that runs out of steps may have up to 50 meV left. The size correction (after Kumagai and Oba) uses a static permittivity of 23 to 59 by axis.", "A limit is the Fermi level at which the first of these native defects costs nothing, and says nothing of whether a dopant dissolves or is shallow.", "The remaining notes are on the crystal's structure and ground state.", "With spin–orbit coupling a gap in r²SCAN is usually too narrow, so it needn't be nearer the real one than the gap without."], "values": {"host_band_gap_eV": 4.04, "p_type_limit_above_valence_band_eV": 1.07, "n_type_limit_below_conduction_band_eV": null, "growth_for_these_limits": "the best for each doping"}, "structure": {"cell": {"a": 14.227, "b": 4.229, "c": 8.191, "beta": 106.66}, "sites": [["Bi", "8f", 0.1678, -0.0115, 0.0833], ["S", "4e", 0, 0.4499, 0.25], ["O", "8f", 0.0084, 0.246, 0.4006], ["O", "8f", 0.09, 0.3561, 0.7826], ["O", "8f", 0.248, 0.4735, 0.622]], "relaxed_in": "r²SCAN", "starting_structure": "a calculated one from the Open Quantum Materials Database"}, "ground_state": {"method": "r²SCAN", "program": "our DFT code", "energy_above_hull_meV_per_atom": 0, "magnetic_order": "none"}, "notes_on_the_results": {"notes": ["Aligned by the mean electrostatic potential, HSE06's valence-band top lies 0.52 eV below r²SCAN's, and its conduction-band bottom 0.19 eV above r²SCAN's, whose gap is 3.32 eV with the supercell's settings. These values leave out spin–orbit coupling, which narrows the ground state's gap by 0.65 eV. The chemical potentials are bounded by the crystal's competing phases, calculated in our DFT code with r²SCAN at 0 K, and by O₂ at 1000 K and 1 bar, with free energies from CODATA and the NIST-JANAF tables. Any lower form of its own formula is ignored.", "p-type limit: 1.07 eV, counted from the valence-band top into the gap. With the Fermi level there, the SO₄ vacancy (2+) costs nothing. This is in the growth that favours p-type doping most, with chemical potentials, counted from the elements at 0 K, of −2.03 eV for Bi, −2.66 eV for S and −1.10 eV for O, in equilibrium with O₂ gas at 1000 K and 1 bar and solid Bi₂O(SO₄)₂.", "In that growth, with the Fermi level at the valence-band top, the formation energies, in the order in which the donors would pin it, are −2.15 eV for the SO₄ vacancy (2+), −1.92 eV for the O vacancy (2+), −1.80 eV for Bi on O (5+), −2.15 eV for interstitial S (6+), −0.99 eV for interstitial S (4+), −0.63 eV for interstitial Bi (5+), −0.12 eV for Bi on O (4+, spin 1/2), 0.00 eV for S on O (5+, spin 1/2), 0.30 eV for S on O (4+), 0.93 eV for S on O (6+), 0.93 eV for interstitial Bi (3+), 0.95 eV for interstitial S (3+, spin 1/2), 1.18 eV for S on O (3+, spin 1/2), 1.43 eV for Bi on O (3+), 0.66 eV for the O vacancy (+, spin 1/2), 2.94 eV for interstitial Bi (2+, spin 1/2), 3.40 eV for S on O (2+, spin 1), 5.19 eV for O on Bi (3+), 3.84 eV for Bi on O (2+, spin 1/2), 9.27 eV for O on S (3+, spin 3/2), 3.87 eV for S on O (+, spin 1/2), 9.10 eV for O on S (2+, spin 1), 5.02 eV for O on Bi (+), 5.82 eV for Bi on O (+) and 9.13 eV for O on S (+, spin 1/2). Where a defect costs more at a greater charge, by these energies it never takes that charge with the Fermi level in the gap. Around the SO₄ vacancy (2+), its 8 nearest Bi (at first 3.58 to 3.89 Å away) move about 0.1 Å outwards, and its 4 nearest S (at first 4.12 to 4.24 Å away) move about 0.05 Å inwards, counted from where the ion's middle was.", "n-type limit: not settled, since the atoms didn't settle around one form of O on S (8−), which might pin first. The structures that did settle put it at 1.06 eV or more, counted from the conduction-band bottom into the gap. With the Fermi level at that value, the Bi vacancy (3−) and the S vacancy (6−) cost nothing. This is with chemical potentials, counted from the elements at 0 K, of −0.22 eV for Bi, −0.74 eV for S and −2.02 eV for O, in equilibrium with solid Bi₂O₂S from the Materials Project.", "In that growth, with the Fermi level at the conduction-band bottom, the formation energies, in the order in which the acceptors would pin it, are −3.17 eV for the Bi vacancy (3−), −6.33 eV for the S vacancy (6−), −3.30 eV for O on Bi (5−), −1.09 eV for interstitial O (2−), −1.40 eV for O on Bi (4−, spin 1/2), −1.34 eV for O on S (6−), −1.31 eV for O on S (8−), −0.78 eV for O on S (5−, spin 1/2), −0.98 eV for O on S (7−, spin 1/2), −0.19 eV for S on O (4−), 0.22 eV for S on O (3−, spin 1/2), 0.17 eV for S on O (2−), 0.57 eV for O on Bi (3−), 1.69 eV for O on S (4−), 3.30 eV for Bi on O (3−), 3.54 eV for O on S (3−, spin 1/2), 1.33 eV for interstitial O (−, spin 1/2), 2.66 eV for O on Bi (2−, spin 1/2), 1.82 eV for S on O (−, spin 1/2), 3.70 eV for Bi on O (2−, spin 1/2), 6.63 eV for O on S (2−), 3.66 eV for Bi on O (−), 5.32 eV for O on Bi (−) and 9.51 eV for O on S (−, spin 1/2). Where a defect costs more at a greater charge, by these energies it never takes that charge with the Fermi level in the gap. Around the Bi vacancy (3−), its 6 nearest O (at first 2.24 to 2.65 Å away) move about 0.2 Å outwards.", "HSE06 often falls short in a gap this wide. DD-RSH-CAM, a hybrid whose exact exchange follows the crystal's screening in r²SCAN, puts the band edges 4.8 eV apart, by our DFT code and without spin–orbit coupling. In oxides that is often 0.5 eV or more too wide. With its edges in place of HSE06's, the same defects would give a p-type limit of 1.60 eV. In our tests on four oxides and nitrides, published n-type limits lay within about 0.2 eV of DD-RSH-CAM's, and three p-type ones between the two hybrids'.", "Interstitial Bi (4+), interstitial S (5+), O on Bi (2+), O on S (4+), S on O (8+) and S on O (7+) are left out, since each doesn't hold that charge here, and takes electrons from the valence band or from distant atoms. Whether a defect holds a charge was tested only in PBEsol or r²SCAN, so a state that is left out might be held with the Fermi level between r²SCAN's band edge and HSE06's. A hole or an electron in a wide orbital that is made of a band's own states is taken to move with that band's edge from r²SCAN to HSE06. The formation energies above include that change, which is 1.05 eV for O on Bi (3+), 1.05 eV for O on S (2+, spin 1), 1.57 eV for O on S (3+, spin 3/2), 0.52 eV for O on S (+, spin 1/2) and 1.05 eV for S on O (6+).", "The remaining notes are on the crystal's structure and ground state.", "Without spin–orbit coupling, a wide gap in r²SCAN of an oxide of Bi is typically within about 10% of the measured edge of absorption."]}, "run_times": {"this_property": ["Our DFT code, r²SCAN single point (18 atoms, 36 k-points): 14 s on 4 vCPUs (Intel Xeon Platinum 8259CL).", "Our DFT code, HSE06 single point with band energies (18 atoms, 25 k-points, bands at 5 k-points): 57 s on 16 vCPUs (AMD EPYC).", "Our DFT code, r²SCAN single point with band energies (18 atoms, 80 k-points, bands at 4 k-points): 14 s on 4 vCPUs (AMD EPYC).", "Our DFT code, r²SCAN DFPT Γ-point phonons, permittivity and Born charges with their ground state (18 atoms, 36 k-points, further k-points of its own for the field's response): 30 s on 16 vCPUs (AMD EPYC).", "Our DFT code, r²SCAN DFPT Γ-point phonons with their ground state (18 atoms, 144 k-points): 60 s on 16 vCPUs (AMD EPYC).", "pydefect, finite-size charge corrections, 181 runs: 2 to 5 s each on 4 vCPUs, summing to 8.0 min.", "Our DFT code, r²SCAN DFPT permittivity and Born charges with their ground state (18 atoms, 36 k-points, further k-points of its own for the field's response): 16 s on 16 vCPUs (AMD EPYC).", "Our DFT code, RPA@r²SCAN dielectric matrix at one q-point with its ground state (18 atoms, 3 k-points, 985 empty bands, 150 eV screening cutoff): 20 s on 16 vCPUs (AMD EPYC).", "Our DFT code, DD-RSH-CAM single point (18 atoms, 25 k-points): 46 s on 16 vCPUs (AMD EPYC).", "Our DFT code, DD-RSH-CAM's screened stand-in single point with band energies (18 atoms, 25 k-points, bands at 5 k-points): 92 s on 16 vCPUs (AMD EPYC).", "Its runs, timed or not, include those on the perfect crystal, and any on an element, but not those behind its hull of competing phases."]}}